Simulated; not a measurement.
{"material": "amorphous Lu₀.₆La₀.₄O₁.₅ on 4H-SiC", "family": "amorphous insulators on GaN and silicon carbide", "design": {"channel": "4H-SiC", "host": "Lu", "guest": "La", "share": 0.4, "nitrogen": 0}, "what": "one cell of amorphous Lu₀.₆La₀.₄O₁.₅", "formula": "La15Lu23O57", "method": "Quenched from the melt with the learned potential PET-MAD, which also gave the vibrations, and relaxed with its cell in r²SCAN (our DFT code). The gap with vibrations is from one snapshot, so its difference from the gap at rest is noisy. A gap is at Γ. It passes over one filled level for every 20 anions, and up to as many empty ones that are spread over fewer than ten atoms. The optical permittivity is from r²SCAN in VASP.", "check_against_measurements": {"summary": "Barriers for holes were compared with 18 photoemission values from three groups, mostly of simple oxides on GaN. A change of insulator within one group's values was 0.63 eV off, against 1.03 eV for predicting no change, but among the metal oxides alone it was hardly better than predicting no change. Barriers for electrons failed the same check (1.6 eV off, no better than no change), and oxynitrides, the interface's own dipole and the other properties are unchecked.", "properties": {"barrier for holes": {"bar": "missed, with an error in a change of 0.63 eV, where 0.5 was allowed and predicting no change gives 1.03", "least_change_taken_as_resolved": "0.65 eV"}}, "failed": {"barrier for electrons": "an error in a change of 1.63 eV, against a bar of 0.50 and 1.60 for predicting no change"}}, "known_limit": "Against 12 measured cases on GaN and SiC, ten of this method's conduction edges were within about 0.8 eV, as often high as low. MgO's was about 3 eV too low, and that of an oxide of Al and Ti 1.5 eV too high. So a change in the barrier for electrons between insulators was no better than predicting none.", "caveats": ["By our own rule, a cell is partly crystallised if its cations' strongest Bragg peak is over half a perfect crystal's. Glassy ones have 0.15 to 0.4 of it, and some lie between.", "The hybrid's gaps of these glasses can miss those of real films by about 2 eV either way. Silica's is 9.9 eV against a measured 8.9 (Afanas'ev and Stesmans, 2000), and MgO's barriers on GaN are 2.3 eV for holes and 0.1 for electrons, against a measured 1.2 and 2.8 (Supardan and colleagues, 2019)."], "quench_ps": 14.1, "partly_crystallised": false, "density_g_cm3": 7.597, "optical_permittivity_zz": 3.805, "gap_ev": {"r2scan": 3.679, "hse06": 4.775, "dielectric_dependent_pbe0": 5.624, "dielectric_dependent_pbe0_with_vibrations": 5.344}, "cations": {"La": {"anions_around": 6.267, "median_bond_angstrom": 2.437}, "Lu": {"anions_around": 5.739, "median_bond_angstrom": 2.209}}, "largest_force_left_ev_angstrom": 0.036, "structure_from_learned_potential": {"lattice_angstrom": [[11.483, 0.0, 0.0], [0.0, 11.483, 0.0], [0.0, 0.0, 11.483]], "sites_fractional": [["O", 0.5698, 0.1667, 0.8658], ["Lu", 0.8552, 0.4582, 0.837], ["Lu", 0.8455, 0.6982, 0.3361], ["O", 0.701, 0.756, 0.0693], ["Lu", 0.1135, 0.6037, 0.063], ["Lu", 0.8248, 0.6128, 0.0872], ["O", 0.758, 0.3306, 0.7161], ["O", 0.7358, 0.5903, 0.7357], ["O", 0.4253, 0.0561, 0.2025], ["O", 0.4348, 0.0821, 0.6475], ["La", 0.9319, 0.4024, 0.3936], ["O", 0.0651, 0.3372, 0.264], ["Lu", 0.8436, 0.9405, 0.7469], ["O", 0.856, 0.0568, 0.8953], ["Lu", 0.1182, 0.1964, 0.3783], ["La", 0.807, 0.0666, 0.2608], ["La", 0.6148, 0.6868, 0.8807], ["O", 0.2233, 0.5648, 0.5778], ["Lu", 0.1447, 0.6697, 0.4445], ["O", 0.7103, 0.0619, 0.6878], ["Lu", 0.3398, 0.534, 0.9306], ["La", 0.4139, 0.2624, 0.7511], ["O", 0.7843, 0.3186, 0.9624], ["O", 0.5487, 0.2731, 0.1163], ["O", 0.6338, 0.1801, 0.3723], ["O", 0.8289, 0.2704, 0.2424], ["O", 0.5586, 0.9294, 0.381], ["O", 0.6866, 0.8709, 0.8358], ["Lu", 0.4936, 0.1085, 0.0314], ["O", 0.2045, 0.4355, 0.039], ["La", 0.646, 0.369, 0.2773], ["O", 0.1724, 0.7983, 0.6117], ["O", 0.2976, 0.2365, 0.3518], ["O", 0.1225, 0.8301, 0.3692], ["O", 0.9994, 0.0301, 0.6946], ["O", 0.9798, 0.5798, 0.7281], ["O", 0.9269, 0.2027, 0.4927], ["O", 0.4866, 0.8376, 0.6408], ["Lu", 0.2895, 0.8259, 0.9643], ["Lu", 0.1792, 0.2859, 0.9035], ["La", 0.3391, 0.3113, 0.16], ["La", 0.5278, 0.8803, 0.1916], ["O", 0.4478, 0.4279, 0.2987], ["O", 0.1552, 0.9004, 0.0704], ["O", 0.8668, 0.8802, 0.3414], ["Lu", 0.0423, 0.8855, 0.212], ["O", 0.7231, 0.6893, 0.4787], ["Lu", 0.3928, 0.593, 0.2202], ["Lu", 0.7795, 0.9131, 0.0029], ["O", 0.9187, 0.8103, 0.6376], ["O", 0.1713, 0.659, 0.8912], ["O", 0.5009, 0.7125, 0.299], ["O", 0.7359, 0.4007, 0.4681], ["O", 0.2941, 0.6759, 0.0863], ["O", 0.4817, 0.3244, 0.5661], ["Lu", 0.5555, 0.7626, 0.4714], ["La", 0.7323, 0.2081, 0.5457], ["O", 0.4637, 0.4943, 0.0649], ["O", 0.3507, 0.231, 0.9702], ["O", 0.265, 0.4243, 0.7923], ["La", 0.4539, 0.1038, 0.406], ["O", 0.9341, 0.8383, 0.8885], ["O", 0.1757, 0.9032, 0.8373], ["O", 0.7147, 0.5331, 0.963], ["Lu", 0.748, 0.1895, 0.8392], ["La", 0.0111, 0.9414, 0.4916], ["Lu", 0.0606, 0.7597, 0.7754], ["O", 0.9751, 0.7015, 0.1723], ["Lu", 0.0489, 0.2016, 0.649], ["O", 0.4698, 0.603, 0.544], ["O", 0.4122, 0.6954, 0.8659], ["O", 0.2448, 0.5677, 0.3297], ["Lu", 0.5954, 0.3905, 0.9753], ["O", 0.0771, 0.1746, 0.0054], ["La", 0.2517, 0.9947, 0.6746], ["O", 0.9164, 0.9777, 0.1071], ["Lu", 0.0405, 0.9982, 0.9533], ["O", 0.9641, 0.6114, 0.4516], ["O", 0.4419, 0.9465, 0.9326], ["O", 0.6616, 0.015, 0.1067], ["O", 0.5077, 0.4479, 0.8211], ["Lu", 0.118, 0.4633, 0.6886], ["La", 0.61, 0.4756, 0.6185], ["Lu", 0.5464, 0.9769, 0.7591], ["La", 0.3465, 0.693, 0.6745], ["O", 0.1128, 0.3484, 0.5352], ["La", 0.3254, 0.4224, 0.4621], ["O", 0.1578, 0.0884, 0.5256], ["O", 0.7946, 0.5349, 0.2481], ["O", 0.0254, 0.0562, 0.3072], ["O", 0.2129, 0.1812, 0.751], ["La", 0.956, 0.3085, 0.0905], ["O", 0.9569, 0.5095, 0.002], ["Lu", 0.8534, 0.6499, 0.6079], ["O", 0.0167, 0.3351, 0.79]]}, "structure_after_r2scan": {"lattice_angstrom": [[11.406, 0.215, 0.008], [0.215, 11.643, -0.242], [0.008, -0.242, 11.563]], "sites_fractional": [["O", 0.5725, 0.156, 0.8693], ["Lu", 0.8462, 0.4586, 0.8341], ["Lu", 0.8545, 0.7175, 0.3437], ["O", 0.7027, 0.7653, 0.0582], ["Lu", 0.1052, 0.6053, 0.032], ["Lu", 0.8199, 0.6189, 0.0893], ["O", 0.7525, 0.3241, 0.7194], ["O", 0.7235, 0.5866, 0.7334], ["O", 0.4514, 0.0418, 0.2086], ["O", 0.4424, 0.0768, 0.6492], ["La", 0.9263, 0.4082, 0.3985], ["O", 0.0628, 0.3307, 0.2701], ["Lu", 0.8553, 0.9451, 0.7426], ["O", 0.8619, 0.0573, 0.8954], ["Lu", 0.1224, 0.1927, 0.3773], ["La", 0.8181, 0.0804, 0.2481], ["La", 0.6139, 0.6988, 0.8791], ["O", 0.2087, 0.5703, 0.5896], ["Lu", 0.1278, 0.6717, 0.4567], ["O", 0.7192, 0.0616, 0.6854], ["Lu", 0.3415, 0.5261, 0.9252], ["La", 0.417, 0.2531, 0.7551], ["O", 0.7818, 0.3232, 0.9641], ["O", 0.5475, 0.2755, 0.1211], ["O", 0.6406, 0.1744, 0.3712], ["O", 0.824, 0.2854, 0.2411], ["O", 0.5295, 0.9258, 0.4181], ["O", 0.7046, 0.8682, 0.8272], ["Lu", 0.505, 0.1016, 0.0414], ["O", 0.1965, 0.4357, 0.0354], ["La", 0.6354, 0.3633, 0.29], ["O", 0.1772, 0.8115, 0.5812], ["O", 0.2981, 0.2406, 0.3461], ["O", 0.0296, 0.7967, 0.3619], ["O", 0.013, 0.0325, 0.6934], ["O", 0.964, 0.5826, 0.7342], ["O", 0.9354, 0.1873, 0.4914], ["O", 0.4827, 0.8306, 0.6594], ["Lu", 0.3115, 0.8337, 0.9703], ["Lu", 0.1798, 0.2825, 0.9074], ["La", 0.3355, 0.3218, 0.1592], ["La", 0.5824, 0.8826, 0.2254], ["O", 0.4391, 0.4397, 0.3014], ["O", 0.1711, 0.9198, 0.0636], ["O", 0.7873, 0.8874, 0.2988], ["Lu", 0.0526, 0.8802, 0.1939], ["O", 0.7238, 0.7111, 0.4796], ["Lu", 0.3826, 0.6044, 0.2221], ["Lu", 0.793, 0.9109, 0.9976], ["O", 0.9281, 0.8091, 0.6297], ["O", 0.1658, 0.6218, 0.8547], ["O", 0.5006, 0.7147, 0.2986], ["O", 0.7319, 0.3962, 0.4767], ["O", 0.2775, 0.6773, 0.0773], ["O", 0.4706, 0.3193, 0.5653], ["Lu", 0.5451, 0.7567, 0.4809], ["La", 0.7399, 0.2013, 0.5459], ["O", 0.4516, 0.4936, 0.0716], ["O", 0.3485, 0.2244, 0.9782], ["O", 0.2684, 0.4055, 0.7941], ["La", 0.4505, 0.1067, 0.4133], ["O", 0.9554, 0.8466, 0.8794], ["O", 0.207, 0.8679, 0.8233], ["O", 0.7052, 0.5394, 0.9643], ["Lu", 0.7489, 0.1891, 0.8434], ["La", 0.0191, 0.9544, 0.4943], ["Lu", 0.0644, 0.7555, 0.7633], ["O", 0.9756, 0.7155, 0.1327], ["Lu", 0.0599, 0.2062, 0.6507], ["O", 0.4658, 0.5985, 0.5527], ["O", 0.4107, 0.6858, 0.8714], ["O", 0.2416, 0.5851, 0.3405], ["Lu", 0.5943, 0.3958, 0.9852], ["O", 0.0682, 0.1838, 0.0042], ["La", 0.2648, 0.9887, 0.6726], ["O", 0.9337, 0.9787, 0.0984], ["Lu", 0.0483, 0.0078, 0.9501], ["O", 0.955, 0.5996, 0.4663], ["O", 0.4584, 0.9418, 0.9284], ["O", 0.6788, 0.0256, 0.0968], ["O", 0.5053, 0.4351, 0.8303], ["Lu", 0.1169, 0.4724, 0.7084], ["La", 0.5996, 0.4633, 0.6301], ["Lu", 0.5576, 0.9767, 0.7614], ["La", 0.3392, 0.6973, 0.6824], ["O", 0.1157, 0.3447, 0.5394], ["La", 0.3176, 0.4272, 0.4647], ["O", 0.176, 0.0833, 0.5189], ["O", 0.8117, 0.5538, 0.254], ["O", 0.0364, 0.0382, 0.3095], ["O", 0.216, 0.1694, 0.7576], ["La", 0.9528, 0.3266, 0.0924], ["O", 0.9471, 0.5088, 0.9946], ["Lu", 0.8421, 0.6555, 0.6116], ["O", 0.0165, 0.3378, 0.7881]]}, "run_times": ["r²SCAN and HSE06 on the channel's crystal in our DFT code (8 atoms): 8 s on 16 vCPUs (Intel Xeon).", "melt, quench and vibrations of the glass with PET-MAD, 6 runs (95 atoms): 1,425 to 1,650 s each on 4 vCPUs (AMD EPYC).", "r²SCAN relaxation of the glass in our DFT code, 6 runs (95 atoms): 229 to 767 s each on 16 vCPUs (AMD EPYC, Intel Xeon).", "levels of the glass in our DFT code, once with HSE06 and twice with dielectric-dependent PBE0, 6 runs (95 atoms): 422 to 898 s each on 16 vCPUs (AMD EPYC).", "melt and quench of the insulator on the channel with PET-MAD, 10 runs (270 atoms): 1,257 to 2,794 s each on 16 vCPUs (AMD EPYC).", "r²SCAN relaxation of the stack in our DFT code, 10 runs (366 atoms): 261 to 1,275 s each on 16 vCPUs (AMD EPYC, Intel Xeon)."]}